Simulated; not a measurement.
{"material": "monolayer PbI₂ on Bi(0001)", "family": "contacts to monolayer semiconductors", "design": {"channel": "PbI2", "contact": "Bi", "face": null}, "system": "monolayer PbI₂ on Bi(0001)", "channel": "PbI₂", "contact": "Bi", "contact_structure": "arsenic type", "contact_face": "(0001)", "method": "One unstrained sheet on a slab of the contact, relaxed in r²SCAN+rVV10 by our DFT code, with 0.1 eV of Gaussian smearing, from a structure that the learned potential PET-MAD had chosen and relaxed. The Fermi level and the electrostatic potential are from r²SCAN+rVV10 single points in our DFT code. The work of separation is from r²SCAN+rVV10 single points on the whole and its two parts, in our DFT code. The free sheet's HSE06 band edges, from our DFT code, with spin–orbit shifts from HSE06 runs with and without the coupling in our DFT code, are placed by the electrostatic potential at the sheet's innermost atoms. The values are the cells' weighted mean. The check against measurements used spin–orbit shifts from r²SCAN+rVV10 in VASP, and wasn't repeated with the shifts that are used here.", "check_against_measurements": {"summary": "Against published spectra of 18 monolayers on clean conductors (such as those of Bruix et al.), hole barriers were 0.20 eV off (root mean square, and 0.64 at worst), and the change from one channel to another 0.13 eV off, while three monolayer transistors' electron barriers (Xing et al. and Liu et al.) were 0.16 to 0.63 eV under the calculated ones. The change from one contact to another is much less sure: in those spectra it was 0.23 eV off, no better than predicting no change (0.20), and in devices, mostly of thicker flakes that were calculated as one sheet, it was 0.34 eV off against 0.42, a gain that rests on one laboratory's series, with only 5 of 14 large calculated changes measured at half their size or more. One more measured contact gave no result, as its relaxation didn't settle. A later comparison, with one spectrum each of MoSSe, WSSe, PtTe₂, phosphorene, arsenene and PbI₂ (such as that of Sakano et al.), was worse: their hole barriers were 0.38 eV off (0.73 for phosphorene), and a change of channel 0.41 eV, against 0.73 for predicting none. Beyond those, only the dichalcogenides of Mo and W, PtSe₂, InSe and GaSe were compared. The other properties, the metallic compounds and most of the other contacts weren't.", "properties": {"electron barrier": {"bar": "missed, with an error of 0.23 eV in a change of contact in spectra, against 0.20 for predicting no change, though it met the bar in devices and, over all the spectra, for a change of channel", "least_change_taken_as_resolved": "0.45 eV"}, "hole barrier": {"bar": "missed, with an error of 0.23 eV in a change of contact in spectra, against 0.20 for predicting no change, though it met the bar in devices and, over all the spectra, for a change of channel", "least_change_taken_as_resolved": "0.45 eV"}}, "failed": {"a barrier's change between two contacts, against spectra": "an error in a change of 0.23 eV, against a bar of 0.40 and 0.20 for predicting no change, though it beat that against devices"}}, "limits": "This is an ideal, clean and static contact to an undoped sheet, unlike a metal that is evaporated straight onto one. The free sheet's edges are moved rigidly, which leaves out the contact's screening of the gap and the mixing of their states. Barriers read from transistors can be far lower. Only pure Fe, Co and Ni have spin, and no charge density wave is looked for, though a contact's free top layer can relax into one. The sheet can shift one thin slab's work function by up to about 0.3 eV.", "caution": "Some of these results are doubtful; see the notes after them.", "definitions": "The electron barrier is the sheet's conduction edge less the Fermi level, and the hole barrier the Fermi level less its valence edge. The spacing is between the two facing planes of atoms. The work of separation parts the two without letting either relax.", "free_sheet": {"structure": "1T", "lattice_A": [4.556, 4.556], "ionisation_energy_eV": 6.732, "electron_affinity_eV": 4.278}, "values": {"electron_barrier_eV": -0.203, "hole_barrier_eV": 2.657, "work_function_of_slab_underside_eV": 4.161, "vacuum_level_change_on_adding_sheet_eV": -0.107, "rigid_work_of_separation_J_per_m2": 0.241, "spacing_between_outer_planes_A": 3.16}, "cells": [{"contact_thickness": "6 planes", "contact_strains": [0.008, 0.008], "area_A2": 17.97, "weight": 0.5, "values": {"electron_barrier_eV": -0.202, "hole_barrier_eV": 2.656, "work_function_of_slab_underside_eV": 4.157, "vacuum_level_change_on_adding_sheet_eV": -0.103, "rigid_work_of_separation_J_per_m2": 0.24, "spacing_between_outer_planes_A": 3.153}, "largest_force_eV_per_A": 0.002, "structure_from_learned_potential": {"cell_A": [[4.556, 0.0, 0.0], [-2.278, 3.945, 0.0], [0.0, 0.0, 30.694]], "symbols": ["I", "Pb", "I", "Bi", "Bi", "Bi", "Bi", "Bi", "Bi"], "positions_A": [[4.545, 0.021, 23.694], [4.545, 2.652, 21.812], [6.82, 1.333, 19.914], [-0.015, 0.013, 16.84], [2.262, 1.328, 15.257], [0.0, 2.63, 12.739], [0.0, 0.0, 11.161], [2.278, 1.315, 8.593], [0.0, 2.63, 7.0]]}, "structure_after_dft": {"cell_A": [[4.556, 0.0, 0.0], [-2.278, 3.945, 0.0], [0.0, 0.0, 30.694]], "symbols": ["I", "Pb", "I", "Bi", "Bi", "Bi", "Bi", "Bi", "Bi"], "positions_A": [[4.546, 0.017, 23.692], [4.546, 2.648, 21.808], [6.824, 1.332, 19.909], [-0.002, 0.003, 16.756], [2.276, 1.318, 15.161], [0.0, 2.63, 12.728], [0.0, 0.0, 11.142], [2.278, 1.315, 8.702], [0.0, 2.63, 7.109]]}}, {"contact_thickness": "8 planes", "contact_strains": [0.008, 0.008], "area_A2": 17.97, "weight": 0.5, "values": {"electron_barrier_eV": -0.203, "hole_barrier_eV": 2.657, "work_function_of_slab_underside_eV": 4.166, "vacuum_level_change_on_adding_sheet_eV": -0.111, "rigid_work_of_separation_J_per_m2": 0.242, "spacing_between_outer_planes_A": 3.167}, "largest_force_eV_per_A": 0.018, "structure_from_learned_potential": {"cell_A": [[4.556, 0.0, 0.0], [-2.278, 3.945, 0.0], [0.0, 0.0, 34.786]], "symbols": ["I", "Pb", "I", "Bi", "Bi", "Bi", "Bi", "Bi", "Bi", "Bi", "Bi"], "positions_A": [[2.278, 3.979, 27.786], [2.276, 6.611, 25.904], [4.557, 5.291, 24.005], [-0.008, 0.013, 20.921], [2.27, 1.327, 19.334], [0.0, 2.63, 16.838], [0.0, 0.0, 15.258], [2.278, 1.315, 12.742], [0.0, 2.63, 11.161], [0.0, 0.0, 8.597], [2.278, 1.315, 7.0]]}, "structure_after_dft": {"cell_A": [[4.556, 0.0, 0.0], [-2.278, 3.945, 0.0], [0.0, 0.0, 34.786]], "symbols": ["I", "Pb", "I", "Bi", "Bi", "Bi", "Bi", "Bi", "Bi", "Bi", "Bi"], "positions_A": [[2.277, 3.976, 27.791], [2.276, 6.608, 25.905], [4.555, 5.29, 24.002], [0.002, 0.008, 20.835], [2.28, 1.324, 19.239], [0.0, 2.63, 16.778], [0.0, 0.0, 15.188], [2.278, 1.315, 12.769], [0.0, 2.63, 11.182], [0.0, 0.0, 8.726], [2.278, 1.315, 7.132]]}}], "notes_on_the_results": {"notes": ["a negative electron barrier means that there is none, and its size is overstated, by up to 0.62 eV, since in the slab's own method, which has no spin–orbit coupling, that band begins to fill so much later"]}, "run_times": ["starting structure from the learned potential PET-MAD, 2 runs (9 to 11 atoms): 15 to 17 s each on 16 vCPUs (Intel Xeon).", "r²SCAN+rVV10 relaxation in our DFT code, 2 runs (9 to 11 atoms): 29 to 31 s each on 16 vCPUs (AMD EPYC).", "r²SCAN+rVV10 single point in our DFT code, 2 runs (9 to 11 atoms): 18 to 40 s each on 16 vCPUs (AMD EPYC).", "r²SCAN+rVV10 single points on the whole and its two parts in our DFT code, 2 runs (9 to 11 atoms): 26 to 45 s each on 16 vCPUs (AMD EPYC, Intel Xeon).", "HSE06 run on the free sheet of PbI₂ for its spin–orbit shifts, without the coupling, started from r²SCAN, in our DFT code (3 atoms): 760 s on 16 vCPUs (Intel Xeon).", "HSE06 run on the free sheet of PbI₂ for its spin–orbit shifts, with the coupling, started from r²SCAN, in our DFT code (3 atoms): 3,174 s on 16 vCPUs (Intel Xeon)."]}